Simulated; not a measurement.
{"series": "on hydroxylated bixbyite In₂O₃(111), with 3.4 bridging OH per nm²: InMe₃ loses one Me after another, the first as it arrives from the gas", "what_changes": "the number of ligands already lost", "about": "These values are gathered from the members' own records, and the series may have further members that aren't given here. A pair of members is compared in the methods that have both. The methods disagree on it if two put it in opposite orders, each by more than any stated margin, and it's otherwise too close to tell if one is within that margin. Signs are counted likewise. A percentage is null where the mean size is within the margin. Agreement between methods doesn't show that they're right.", "quantities": [{"quantity": "the barrier from the lowest earlier minimum on the surface to the saddle, in eV", "methods_and_checks": ["Plane-wave PAW DFT on slabs in the DFT code, with no zero-point terms. A learned potential proposed the structures, r²SCAN+rVV10 converged them, and any other method is a single point on those. This sort of step missed our check against measurements. Against 4 measured apparent activation energies, of silanes with silica's OH and of water with Al–CH₃, with zero-point terms added, r²SCAN+rVV10 was off by 0.27 eV on average (31% of their mean size), and too low in 2. On the same structures the error was 0.26 eV (30%) in HSE06-D3(BJ), 0.28 eV (33%) in rev-vdW-DF2, 0.48 eV (56%) in RPBE. Of 5 differences over 0.3 eV between those cases, r²SCAN+rVV10 had the right sign in 3, and was off by 0.45 eV (55%) on average. One reference was measured in supercritical CO₂, and one is our slope through two measured rates. No barrier of a metal precursor, or on a nitride, was checked. As a rough test of energies, one molecule's ligand exchanges in r²SCAN+rVV10 released this share of a whole cycle's measured heat, which includes the film's condensation: 72% for Al₂O₃. RPBE has no dispersion term, so can put a state that dispersion binds, as it does a large adsorbed molecule, far too high. The methods' agreement is therefore also counted without it."], "members": [{"member": "0", "note": "Its own record lists a doubt. Its largest rise ends at a product far above its lowest.", "r²SCAN+rVV10": 0.78, "HSE06-D3(BJ)": 0.89, "rev-vdW-DF2": 0.59, "RPBE": 0.47, "ωB97M-V": 1.05}, {"member": "1", "note": "Its own record lists a doubt.", "r²SCAN+rVV10": 1.42, "HSE06-D3(BJ)": 1.56, "rev-vdW-DF2": 1.32, "RPBE": 1.3, "ωB97M-V": 1.69}, {"member": "2", "note": "Only a later part of the step has a saddle."}], "agreement": {"margin": 0.03, "all methods but RPBE": {"on_each_member's_sign": {"agree": 2, "disagree": 0}, "on_each_pair's_order": {"agree": 1, "disagree": 0}}, "all methods": {"on_each_member's_sign": {"agree": 2, "disagree": 0}, "on_each_pair's_order": {"agree": 1, "disagree": 0}}, "HSE06-D3(BJ) against r²SCAN+rVV10": {"on_each_member's_sign": {"agree": 2, "disagree": 0}, "on_each_pair's_order": {"agree": 1, "disagree": 0}, "mean_difference": 0.125, "mean_absolute_difference_as_percent_of_the_mean_size": 11.4, "mean_absolute_difference_in_changes_between_members_as_percent_of_their_mean_size": 4.7}, "rev-vdW-DF2 against r²SCAN+rVV10": {"on_each_member's_sign": {"agree": 2, "disagree": 0}, "on_each_pair's_order": {"agree": 1, "disagree": 0}, "mean_difference": -0.145, "mean_absolute_difference_as_percent_of_the_mean_size": 13.2, "mean_absolute_difference_in_changes_between_members_as_percent_of_their_mean_size": 14.1}, "ωB97M-V against r²SCAN+rVV10": {"on_each_member's_sign": {"agree": 2, "disagree": 0}, "on_each_pair's_order": {"agree": 1, "disagree": 0}, "mean_difference": 0.27, "mean_absolute_difference_as_percent_of_the_mean_size": 24.5, "mean_absolute_difference_in_changes_between_members_as_percent_of_their_mean_size": 0.0}, "RPBE against r²SCAN+rVV10": {"on_each_member's_sign": {"agree": 2, "disagree": 0}, "on_each_pair's_order": {"agree": 1, "disagree": 0}, "mean_difference": -0.215, "mean_absolute_difference_as_percent_of_the_mean_size": 19.5, "mean_absolute_difference_in_changes_between_members_as_percent_of_their_mean_size": 29.7}}}, {"quantity": "the largest rise on the whole way from the reactants to the products, any desorption included, in eV", "methods_and_checks": ["Plane-wave PAW DFT on slabs in the DFT code, with no zero-point terms. A learned potential proposed the structures, r²SCAN+rVV10 converged them, and any other method is a single point on those. This sort of step missed our check against measurements. Against 4 measured apparent activation energies, of silanes with silica's OH and of water with Al–CH₃, with zero-point terms added, r²SCAN+rVV10 was off by 0.27 eV on average (31% of their mean size), and too low in 2. On the same structures the error was 0.26 eV (30%) in HSE06-D3(BJ), 0.28 eV (33%) in rev-vdW-DF2, 0.48 eV (56%) in RPBE. Of 5 differences over 0.3 eV between those cases, r²SCAN+rVV10 had the right sign in 3, and was off by 0.45 eV (55%) on average. One reference was measured in supercritical CO₂, and one is our slope through two measured rates. No barrier of a metal precursor, or on a nitride, was checked. As a rough test of energies, one molecule's ligand exchanges in r²SCAN+rVV10 released this share of a whole cycle's measured heat, which includes the film's condensation: 72% for Al₂O₃. RPBE has no dispersion term, so can put a state that dispersion binds, as it does a large adsorbed molecule, far too high. The methods' agreement is therefore also counted without it."], "members": [{"member": "0", "note": "Its own record lists a doubt. Its largest rise ends at a product far above its lowest.", "r²SCAN+rVV10": 0.79, "HSE06-D3(BJ)": 0.89, "rev-vdW-DF2": 0.65, "RPBE": 0.47, "ωB97M-V": 1.05}, {"member": "1", "note": "Its own record lists a doubt.", "r²SCAN+rVV10": 1.42, "HSE06-D3(BJ)": 1.56, "rev-vdW-DF2": 1.32, "RPBE": 1.3, "ωB97M-V": 1.69}, {"member": "2", "note": "Only a later part of the step has a saddle."}], "agreement": {"margin": 0.03, "all methods but RPBE": {"on_each_member's_sign": {"agree": 2, "disagree": 0}, "on_each_pair's_order": {"agree": 1, "disagree": 0}}, "all methods": {"on_each_member's_sign": {"agree": 2, "disagree": 0}, "on_each_pair's_order": {"agree": 1, "disagree": 0}}, "HSE06-D3(BJ) against r²SCAN+rVV10": {"on_each_member's_sign": {"agree": 2, "disagree": 0}, "on_each_pair's_order": {"agree": 1, "disagree": 0}, "mean_difference": 0.12, "mean_absolute_difference_as_percent_of_the_mean_size": 10.9, "mean_absolute_difference_in_changes_between_members_as_percent_of_their_mean_size": 6.3}, "rev-vdW-DF2 against r²SCAN+rVV10": {"on_each_member's_sign": {"agree": 2, "disagree": 0}, "on_each_pair's_order": {"agree": 1, "disagree": 0}, "mean_difference": -0.12, "mean_absolute_difference_as_percent_of_the_mean_size": 10.9, "mean_absolute_difference_in_changes_between_members_as_percent_of_their_mean_size": 6.3}, "ωB97M-V against r²SCAN+rVV10": {"on_each_member's_sign": {"agree": 2, "disagree": 0}, "on_each_pair's_order": {"agree": 1, "disagree": 0}, "mean_difference": 0.265, "mean_absolute_difference_as_percent_of_the_mean_size": 24.0, "mean_absolute_difference_in_changes_between_members_as_percent_of_their_mean_size": 1.6}, "RPBE against r²SCAN+rVV10": {"on_each_member's_sign": {"agree": 2, "disagree": 0}, "on_each_pair's_order": {"agree": 1, "disagree": 0}, "mean_difference": -0.22, "mean_absolute_difference_as_percent_of_the_mean_size": 19.9, "mean_absolute_difference_in_changes_between_members_as_percent_of_their_mean_size": 31.7}}}, {"quantity": "the reaction energy, in eV", "methods_and_checks": ["Plane-wave PAW DFT on slabs in the DFT code, with no zero-point terms. A learned potential proposed the structures, r²SCAN+rVV10 converged them, and any other method is a single point on those. This sort of step missed our check against measurements. Against 4 measured apparent activation energies, of silanes with silica's OH and of water with Al–CH₃, with zero-point terms added, r²SCAN+rVV10 was off by 0.27 eV on average (31% of their mean size), and too low in 2. On the same structures the error was 0.26 eV (30%) in HSE06-D3(BJ), 0.28 eV (33%) in rev-vdW-DF2, 0.48 eV (56%) in RPBE. Of 5 differences over 0.3 eV between those cases, r²SCAN+rVV10 had the right sign in 3, and was off by 0.45 eV (55%) on average. One reference was measured in supercritical CO₂, and one is our slope through two measured rates. No barrier of a metal precursor, or on a nitride, was checked. As a rough test of energies, one molecule's ligand exchanges in r²SCAN+rVV10 released this share of a whole cycle's measured heat, which includes the film's condensation: 72% for Al₂O₃. RPBE has no dispersion term, so can put a state that dispersion binds, as it does a large adsorbed molecule, far too high. The methods' agreement is therefore also counted without it."]}]}